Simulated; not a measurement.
{"material": "amorphous SiO₂/largely crystalline HfO₂ with an oxide layer of 75% Ta and 25% Nb", "family": "dipole layers between amorphous silica and largely crystalline hafnia", "design": {"dopant": "Ta", "codopant": "Nb", "share": 25}, "added_cations_1e14_per_cm2": {"Nb": 1.81, "Ta": 5.44}, "method": "Learned potentials made this structure. NEP89 quenched the two films, and PET-MAD relaxed them, and then, with every mass set to 25 u, melted the middle of the stack at 5000 K, held it at 3200 K for 4.5 ps, cooled it to 1400 K in 9 ps and then to 100 K, and relaxed it. r²SCAN at 500 eV (PAW, Γ point, dipole correction) then relaxed it for up to 12 steps, towards 0.12 eV/Å. Atoms tagged 0 stayed where the potentials put them, and those tagged 2 moved as one body. The undoped stacks' and crystalline oxides' values were calculated beforehand in the DFT code, with the same PAW files. A threshold shift is the vacuum step of a blank, which is the same stack with a layer of HfO₂, less this stack's.", "check_against_measurements": "This method missed its check: for six elements, differences between mean shifts were 0.32 V off, where 0.25 was allowed and predicting no change gives 0.44. That supports a large change's direction, and not its size. The other quantities are unchecked. No measured shift was compared for Nb.", "limits": "There is no silicon channel, gate metal or fixed charge, and the layer was put at the interface by hand. The potentials have no explicit long-range electrostatics. PET-MAD's energies favour large dipoles more than r²SCAN's do, so it probably exaggerates differences between layers. The slab's free faces can set its gap. The melt's height is fixed by an assumed volume for each oxide, which the added thickness mostly repeats.", "note": "This is one small glass. Its step scatters from glass to glass by 0.6 to 1.2 V, depending on the layer, so only the mean of many is a prediction. A state's shares are as the DFT code divides it among the atoms, and another division would give other shares.", "zero_of_the_shifts": "The blank only adds HfO₂ to HfO₂, which should shift nothing, yet its vacuum step lies 0.26 ± 0.05 V from that of the stack with no layer, for an unknown cause. So the zero of these shifts is unsure by about that much, and those from the blank were mostly more negative than the measured ones. This layer's mean shift is negative from the blank and positive from the stack with no layer, so the calculation doesn't show which way it moves a threshold.", "threshold_shift_of_all_cells_V": {"mean": -0.196, "standard_error": 0.076, "cells": 127, "mean_from_the_stack_with_no_layer": 0.067}, "r2SCAN": {"vacuum_step_hafnia_less_silica_eV": -0.847, "slab_gap_eV": 2.7, "highest_filled_state_shares": {"Si": 0.0, "O": 0.96, "Hf": 0.04, "Ta": 0.0, "Nb": 0.0}, "lowest_empty_state_shares": {"Si": 0.0, "O": 0.32, "Hf": 0.04, "Ta": 0.1, "Nb": 0.55}, "threshold_shift_V": -0.549, "largest_force_left_eV_per_angstrom": 0.09, "dopants": {"Nb": {"effective_coordination_number": 5.34, "oxygen_bond_angstrom": 1.949, "share_of_its_oxygens_on_Si": 0.09, "share_of_its_oxygens_on_Hf": 0.55}, "Ta": {"effective_coordination_number": 4.73, "oxygen_bond_angstrom": 1.923, "share_of_its_oxygens_on_Si": 0.14, "share_of_its_oxygens_on_Hf": 0.68}}, "Si_O_Si_bridges": 44, "oxygens_on_one_Si": 8, "O_O_bonds": 0}, "structure_from_the_learned_potentials": {"cell_angstrom": [10.5, 10.5, 30.0], "elements": "Si O O Si O O O O O O O O O O Si O O O O Si O Si O Si O O O Si O O Si O Si Si O O O O O Si O O Si Si Si Si Si O O O O O O Si Si O O O Si Si Si Si O O O O O O Si Si O O O O Hf O O Hf Hf O O Hf O O O O O Hf Hf O O Hf Hf O O Hf O O O O O Hf O O O Hf Hf Hf O O Hf O O O Hf O O O O O O O O Hf O Hf Hf Hf Hf O O O O O O O O Hf Hf Hf Hf O O O Ta O O O O Ta O O Ta O O Ta O O O O O Nb O O O Nb O O O Ta Ta O", "tags": "1001111100110100100000001010110110011001000101000001100100111100111110012212212222211111122211212111212122211212122211221122112121112212122211111111111111111111111111111111", "positions_angstrom": [[5.877, 5.394, 10.116], [6.033, 1.217, 6.523], [3.886, 8.082, 8.839], [3.528, 5.799, 12.121], [2.268, 2.436, 12.913], [0.045, 6.988, 14.49], [9.909, 0.79, 9.918], [9.781, 6.959, 11.403], [4.447, 2.524, 8.25], [1.002, 2.716, 5.486], [4.037, 4.422, 12.815], [9.432, 2.867, 16.613], [8.086, 0.843, 8.209], [1.376, 7.719, 9.921], [3.244, 1.565, 8.779], [6.092, 9.52, 8.055], [5.71, 6.962, 15.818], [9.304, 9.105, 8.258], [6.905, 5.936, 6.252], [1.547, 9.244, 6.09], [5.449, 5.414, 8.502], [9.769, 4.477, 8.719], [0.288, 3.91, 7.619], [2.596, 6.413, 6.213], [9.326, 1.978, 14.118], [10.462, 9.365, 5.811], [7.844, 9.908, 10.434], [6.982, 0.121, 7.225], [7.363, 8.136, 12.105], [4.592, 6.056, 10.908], [2.14, 1.703, 6.101], [7.036, 3.32, 13.371], [8.183, 6.799, 11.753], [4.805, 9.402, 9.026], [7.857, 9.764, 6.157], [8.993, 3.299, 9.451], [5.341, 1.842, 11.859], [8.753, 5.523, 8.029], [1.642, 5.239, 5.615], [4.975, 0.744, 13.023], [5.622, 3.816, 6.35], [9.032, 7.354, 6.194], [8.516, 5.862, 6.465], [9.409, 2.206, 10.56], [4.952, 2.414, 6.699], [1.654, 1.86, 11.532], [9.152, 8.893, 6.623], [4.192, 6.049, 6.194], [2.104, 0.169, 5.549], [2.278, 7.878, 5.508], [9.487, 4.816, 5.604], [2.673, 1.953, 10.252], [1.351, 0.286, 11.843], [5.515, 5.344, 6.866], [2.284, 7.912, 8.59], [5.343, 9.352, 10.562], [2.138, 6.531, 7.768], [2.01, 1.713, 7.737], [8.825, 10.324, 9.232], [2.022, 10.119, 13.162], [0.7, 6.46, 10.714], [6.64, 2.83, 11.827], [3.814, 0.082, 8.617], [1.738, 9.137, 7.694], [0.22, 5.26, 9.767], [0.254, 2.672, 11.328], [7.291, 6.153, 10.532], [6.266, 10.256, 12.826], [6.696, 9.445, 11.472], [0.465, 4.179, 6.029], [3.65, 2.209, 5.752], [3.63, 10.347, 12.973], [7.294, 10.041, 24.447], [2.046, 3.03, 24.465], [7.34, 9.182, 19.555], [2.046, 10.035, 24.452], [4.489, 6.527, 24.514], [2.595, 7.795, 17.558], [5.918, 3.03, 22.973], [9.733, 3.034, 24.511], [7.293, 3.038, 24.441], [0.673, 10.036, 22.981], [9.735, 6.537, 24.504], [0.22, 1.509, 18.61], [7.337, 4.963, 15.728], [7.466, 9.964, 17.611], [1.358, 0.375, 14.476], [5.234, 1.298, 16.412], [7.29, 4.378, 20.281], [2.046, 6.537, 24.463], [4.49, 3.025, 24.508], [0.675, 3.036, 22.99], [4.802, 6.307, 19.448], [6.08, 7.966, 18.33], [10.059, 4.785, 22.695], [2.138, 9.006, 20.393], [2.082, 8.283, 22.501], [3.038, 2.101, 19.337], [2.902, 8.399, 15.654], [5.569, 1.278, 18.393], [7.33, 8.284, 22.496], [3.305, 3.399, 14.265], [10.057, 8.286, 22.689], [8.774, 7.81, 19.423], [2.085, 4.788, 22.508], [8.588, 8.285, 24.078], [3.338, 1.278, 24.086], [9.94, 1.413, 20.487], [7.173, 2.064, 16.201], [7.332, 4.793, 22.492], [4.832, 1.243, 20.253], [4.489, 10.028, 24.511], [8.37, 2.659, 19.5], [9.735, 10.035, 24.504], [8.585, 1.285, 24.075], [7.329, 1.286, 22.489], [2.273, 9.914, 18.313], [0.948, 7.849, 18.704], [10.058, 1.288, 22.691], [4.802, 1.278, 22.69], [6.058, 10.147, 20.757], [6.238, 6.216, 20.782], [4.807, 4.781, 22.698], [3.338, 8.277, 24.087], [5.854, 2.969, 20.844], [0.632, 4.645, 16.446], [8.585, 4.785, 24.078], [8.517, 1.375, 17.836], [5.92, 10.031, 22.978], [6.217, 4.924, 18.43], [0.556, 10.2, 20.856], [0.933, 4.82, 18.47], [2.082, 1.29, 22.501], [4.806, 8.279, 22.696], [9.568, 6.054, 17.07], [7.295, 6.536, 24.457], [0.619, 3.027, 20.9], [0.676, 6.536, 22.986], [5.924, 6.531, 22.984], [3.341, 4.778, 24.091], [1.71, 4.648, 20.346], [3.482, 7.778, 19.467], [0.793, 6.385, 20.739], [1.618, 8.576, 13.306], [2.082, 1.254, 18.045], [8.03, 2.074, 11.407], [1.934, 5.87, 11.649], [3.555, 6.809, 13.404], [8.115, 8.026, 15.608], [5.566, 5.25, 16.652], [3.464, 10.312, 20.7], [8.651, 0.165, 19.605], [2.06, 7.153, 14.55], [2.046, 4.881, 14.797], [3.305, 1.214, 16.621], [0.106, 1.454, 15.382], [9.788, 0.286, 16.495], [4.798, 1.69, 14.349], [9.019, 5.222, 19.908], [9.678, 4.538, 14.877], [5.482, 9.898, 15.831], [6.544, 8.568, 16.532], [4.701, 3.754, 15.939], [3.598, 4.93, 20.061], [6.189, 3.919, 10.721], [8.113, 3.259, 14.978], [4.032, 6.139, 17.486], [1.401, 2.651, 16.276], [8.163, 6.103, 13.241], [10.007, 6.519, 18.964], [8.891, 6.387, 14.982], [1.57, 6.5, 16.463]]}, "structure_after_r2SCAN": {"cell_angstrom": [10.5, 10.5, 30.0], "elements": "Si O O Si O O O O O O O O O O Si O O O O Si O Si O Si O O O Si O O Si O Si Si O O O O O Si O O Si Si Si Si Si O O O O O O Si Si O O O Si Si Si Si O O O O O O Si Si O O O O Hf O O Hf Hf O O Hf O O O O O Hf Hf O O Hf Hf O O Hf O O O O O Hf O O O Hf Hf Hf O O Hf O O O Hf O O O O O O O O Hf O Hf Hf Hf Hf O O O O O O O O Hf Hf Hf Hf O O O Ta O O O O Ta O O Ta O O Ta O O O O O Nb O O O Nb O O O Ta Ta O", "tags": "1001111100110100100000001010110110011001000101000001100100111100111110012212212222211111122211212111212122211212122211221122112121112212122211111111111111111111111111111111", "positions_angstrom": [[5.898, 5.344, 10.074], [6.033, 1.217, 6.523], [3.886, 8.082, 8.839], [3.538, 5.601, 12.045], [2.085, 2.244, 12.953], [0.1, 6.915, 14.225], [9.961, 0.782, 9.83], [9.779, 6.967, 11.331], [4.447, 2.524, 8.25], [1.002, 2.716, 5.486], [3.9, 4.143, 12.63], [9.598, 2.806, 16.285], [8.086, 0.843, 8.209], [1.39, 7.702, 9.919], [3.244, 1.565, 8.779], [6.092, 9.52, 8.055], [5.881, 6.899, 15.469], [9.304, 9.105, 8.258], [6.905, 5.936, 6.252], [1.547, 9.244, 6.09], [5.449, 5.414, 8.502], [9.769, 4.477, 8.719], [0.288, 3.91, 7.619], [2.596, 6.413, 6.213], [9.376, 1.851, 13.811], [10.462, 9.365, 5.811], [7.91, 9.852, 10.418], [6.982, 0.121, 7.225], [7.371, 8.074, 12.067], [4.598, 5.934, 10.865], [2.14, 1.703, 6.101], [7.048, 3.235, 13.19], [8.191, 6.754, 11.664], [4.805, 9.402, 9.026], [7.857, 9.764, 6.157], [8.98, 3.295, 9.417], [5.373, 1.719, 11.621], [8.753, 5.523, 8.029], [1.642, 5.239, 5.615], [5.004, 0.667, 12.819], [5.622, 3.816, 6.35], [9.032, 7.354, 6.194], [8.516, 5.862, 6.465], [9.422, 2.172, 10.48], [4.952, 2.414, 6.699], [1.617, 1.781, 11.471], [9.152, 8.893, 6.623], [4.192, 6.049, 6.194], [2.104, 0.169, 5.549], [2.278, 7.878, 5.508], [9.487, 4.816, 5.604], [2.685, 1.976, 10.25], [1.361, 0.177, 11.639], [5.515, 5.344, 6.866], [2.284, 7.912, 8.59], [5.382, 9.326, 10.54], [2.138, 6.531, 7.768], [2.01, 1.713, 7.737], [8.844, 10.319, 9.211], [2.089, 9.93, 12.886], [0.71, 6.446, 10.704], [6.651, 2.728, 11.662], [3.814, 0.082, 8.617], [1.738, 9.137, 7.694], [0.231, 5.233, 9.77], [0.247, 2.64, 11.269], [7.294, 6.13, 10.447], [6.34, 10.23, 12.768], [6.748, 9.394, 11.428], [0.465, 4.179, 6.029], [3.65, 2.209, 5.752], [3.676, 10.262, 12.705], [7.46, 9.938, 24.099], [2.212, 2.927, 24.117], [7.472, 9.141, 19.169], [2.212, 9.932, 24.105], [4.655, 6.424, 24.166], [2.715, 7.736, 17.23], [6.084, 2.927, 22.625], [9.899, 2.931, 24.163], [7.459, 2.934, 24.093], [0.839, 9.932, 22.633], [9.901, 6.434, 24.157], [0.387, 1.452, 18.267], [7.471, 4.886, 15.488], [7.531, 9.968, 17.246], [1.416, 0.056, 14.256], [5.401, 1.204, 16.154], [7.425, 4.291, 19.942], [2.212, 6.434, 24.115], [4.655, 2.922, 24.161], [0.841, 2.933, 22.642], [4.937, 6.223, 19.107], [6.228, 7.896, 17.973], [10.224, 4.682, 22.347], [2.274, 8.872, 20.079], [2.248, 8.18, 22.153], [3.134, 2.007, 19.092], [2.964, 8.331, 15.334], [5.621, 1.16, 18.12], [7.496, 8.181, 22.148], [3.259, 3.202, 14.223], [10.222, 8.183, 22.341], [8.903, 7.757, 19.056], [2.251, 4.684, 22.16], [8.754, 8.182, 23.73], [3.504, 1.174, 23.738], [10.098, 1.308, 20.156], [7.301, 2.023, 15.941], [7.498, 4.69, 22.144], [4.939, 1.138, 19.982], [4.655, 9.924, 24.163], [8.521, 2.59, 19.15], [9.901, 9.932, 24.156], [8.751, 1.182, 23.727], [7.495, 1.183, 22.141], [2.472, 9.844, 17.96], [1.088, 7.808, 18.43], [10.223, 1.185, 22.343], [4.968, 1.175, 22.342], [6.212, 10.056, 20.413], [6.366, 6.122, 20.442], [4.973, 4.678, 22.35], [3.504, 8.174, 23.739], [6.006, 2.875, 20.506], [0.695, 4.555, 16.14], [8.751, 4.682, 23.73], [8.691, 1.318, 17.494], [6.085, 9.928, 22.631], [6.347, 4.848, 18.106], [0.713, 10.11, 20.504], [1.044, 4.724, 18.149], [2.248, 1.187, 22.153], [4.971, 8.176, 22.348], [9.649, 5.986, 16.771], [7.461, 6.433, 24.109], [0.76, 2.928, 20.557], [0.842, 6.433, 22.638], [6.09, 6.428, 22.636], [3.507, 4.675, 23.743], [1.849, 4.544, 20.006], [3.632, 7.698, 19.129], [0.938, 6.288, 20.401], [1.768, 8.367, 12.918], [2.239, 1.171, 17.753], [8.032, 1.959, 11.274], [1.926, 5.826, 11.65], [3.718, 6.586, 13.327], [8.257, 8.054, 15.319], [5.694, 5.181, 16.337], [3.604, 10.175, 20.386], [8.821, 0.083, 19.229], [2.129, 7.02, 14.291], [2.099, 4.833, 14.584], [3.448, 1.354, 16.326], [0.244, 1.333, 14.979], [9.944, 0.233, 16.173], [4.825, 1.62, 14.118], [9.149, 5.177, 19.602], [9.764, 4.47, 14.557], [5.477, 9.813, 15.542], [6.622, 8.516, 16.182], [4.807, 3.7, 15.672], [3.726, 4.841, 19.675], [6.242, 3.854, 10.594], [8.253, 3.209, 14.688], [4.178, 6.115, 17.131], [1.523, 2.605, 15.778], [8.156, 5.981, 13.095], [10.146, 6.458, 18.665], [8.96, 6.362, 14.792], [1.633, 6.451, 16.208]]}, "run_times": ["melt and quench of 2 cells with the learned potential PET-MAD, 64 runs (172 atoms): 3,466 to 6,627 s each on 4 vCPUs (AMD EPYC, Intel Xeon).", "r²SCAN relaxation, 128 runs (172 atoms): 137 to 808 s each on 16 vCPUs (AMD EPYC, Intel Xeon).", "HSE06 single point, 4 runs (172 atoms): 474 to 618 s each on 16 vCPUs (AMD EPYC)."]}